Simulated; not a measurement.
{"formula": "Ca6PdAg3", "space_group": "P2_1/m", "property": "orbital make-up of the electronic states", "method": {"name": "r²SCAN, with Löwdin's projections of the states", "program": "our DFT code", "known_error": "In our tests on 61 crystals, our DFT code and VASP agreed within 0.05 eV on a centre and 1 point on a share nine times in ten, but another choice of orbitals often changes a share by 10 to 60% of itself, and typically moves a centre by 0.1 eV, or by 0.3 for an early metal's d and 0.7 for a metal's p."}, "notes": ["Our DFT code projects the states on free atoms' orbitals, made orthogonal by Löwdin's method, and our own script averages over energy, so counts and shares are approximate.", "A shell's centre is the mean energy of the middle 80% of its filled states, over all its element's atoms, and its marks are the means around their 10% and 90% points. Its count includes its share of the bonds, so a formally empty shell has one too.", "Energies are from the Fermi level, and states are counted down to −12 eV. A shell may have gaps between its marks, so its centre is a mean and needn't be a level. Weight in a distant band can pull a mark far out, and the centre too.", "Densities of states are of both spins, and are converged to about 5%, except beside narrow peaks and in dips. Those at the Fermi level are averaged over about 0.1 eV, so beside a steep edge they take in its tail.", "The empty d shell of Ca is projected on for the shares, and not for the counts.", "The d shell of Ca is wide enough to take in part of the neighbours' states, so its weight at the Fermi level can be too high."], "caution": "Some of these results are doubtful; see the notes after them.", "structure": {"cell": {"a": 11.24, "b": 4.166, "c": 13.506, "beta": 110.79}, "sites": [["Ca", "2e", 0.0182, 0.25, 0.3833], ["Ca", "2e", 0.0772, 0.25, 0.9052], ["Ca", "2e", 0.407, 0.25, 0.5765], ["Ca", "2e", 0.6495, 0.25, 0.8876], ["Ca", "2e", 0.6594, 0.25, 0.2094], ["Ca", "2e", 0.744, 0.25, 0.6724], ["Pd", "2e", 0.4229, 0.25, 0.2872], ["Ag", "2e", 0.1508, 0.25, 0.1558], ["Ag", "2e", 0.4088, 0.25, 0.9686], ["Ag", "2e", 0.8026, 0.25, 0.464]], "relaxed_in": "r²SCAN", "starting_structure": "a calculated one from the Alexandria database"}, "values": {"filled_shells": {"Pd 4d": {"electrons_per_atom": 9.7, "centre_eV": -2.92, "lower_mark_eV": -3.3, "upper_mark_eV": -2.6}, "Ag 4d": {"electrons_per_atom": 9.9, "centre_eV": -5.17, "lower_mark_eV": -5.6, "upper_mark_eV": -4.8}}, "states_at_the_fermi_level_per_eV_per_atom": 0.59, "mean_states_per_eV_per_atom_in_ranges_from_the_fermi_level": {"−1.5 to 0 eV": 0.43, "−0.3 to 0 eV": 0.51, "0 to 0.3 eV": 0.66, "0 to 1.5 eV": 0.87}, "shares_at_the_fermi_level_percent": {"Ca 3d": 51, "Pd 4d": 1, "Ag 4d": 1, "the rest": 47}, "states_at_the_fermi_level_per_eV_per_atom_of_its_element": {"Ca 3d": 0.49, "Pd 4d": 0.082, "Ag 4d": 0.025}}, "ground_state": {"method": "r²SCAN", "program": "our DFT code", "energy_above_hull_meV_per_atom": 71, "magnetic_order": "none"}, "notes_on_the_results": {"notes": ["Within 1.5 eV of the Fermi level the density of states, per eV and atom and averaged over about 0.1 eV, is highest (1.13) at +1.20 eV. Within 1.5 eV of the Fermi level it is lowest (0.27) at the lower end of that range.", "The rest of the states lies in shells that aren't named, such as most elements' outer s, or in no orbital, as between the atoms. At the Fermi level it is so large that the named shells are a poor description. Most metals' empty p shells aren't projected on, so their neighbours' counts and shares take in part of that weight."]}, "run_times": {"this_property": ["Our DFT code, r²SCAN single point with density of states, 2 runs (20 atoms, 108 k-points, 672-point k-mesh for the density of states): 2.9 to 3.9 min each on 16 vCPUs (Intel Xeon).", "Of these, the runs added for the analysis of the shells (methods run: r²SCAN) used 63 vCPU-minutes.", "Of these, the runs added for the analysis of the Fermi level (methods run: r²SCAN) used 47 vCPU-minutes.", "A calculation may also rest on runs that weren't added for it."]}}